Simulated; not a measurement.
{"material": "Pd₅Ga₂", "family": "compounds of solder joints and wire bonds", "design": {"compound": "Pd5Ga2", "pad": "Pd", "solder": "Ga"}, "formula": "Pd5Ga2", "started_from": "a measured structure of the plain compound (Khalaff and Schubert, Journal of the Less-Common Metals 37, 129, 1974; Crystallography Open Database 1521760)", "space_group_of_that_start": "Pnma", "method": "r²SCAN, at 0 K, with the cell and atoms relaxed and without spin–orbit coupling", "check_against_measurements": {"summary": "For plain compounds the change of volume passed its check against diffraction, where differences between two missed by 1.6 percentage points (root mean square, 106 crystals), or 2.1 for those of Fe and Co (19). Differences in the heat missed calorimetry's by 11 kJ for each mole of atoms on 44 crystals, and by 9 on 8 of Fe and Co. Young's modulus was compared with measurements on 15, one of them calculated in another structure, while Fe₃Al, tried later, gave no value. The energy above rivals is unchecked.", "properties": {"change of volume": {"bar": "met", "least_change_taken_as_resolved": "2.2 percentage points"}, "heat of reaction": {"bar": "missed, with an error in a change of 11 kJ for each mole of atoms, against a bar of 8 and 27 for predicting no change", "least_change_taken_as_resolved": "11.1 kJ/mol of atoms"}, "Young's modulus": {"bar": "missed, with an error in a ratio of a factor of 1.33, against a bar of 1.22 and 1.58 for predicting no change", "least_change_taken_as_resolved": "34%"}}}, "warnings": "The compound is in the lowest of the ordered structures that were tried, which isn't always the one that is known, and it may form only when hot or under pressure. Most measured compounds of Cu, Ni, Fe and Co give out more heat than is calculated, so a positive heat needn't mean that one doesn't form. The rivals are the elements and a list of binary compounds, calculated in the same way, with no solid solutions or ternary compounds. Phonons aren't tested.", "volume_change_on_forming_from_the_solid_elements_percent": -9.16, "heat_of_formation_kJ_per_mole_of_atoms": -55.86, "energy_above_its_rivals_kJ_per_mole_of_atoms": 0.07, "rivals_lowest_mixture_by_shares_of_the_atoms": {"Pd13Ga5": 0.857, "Pd2Ga": 0.143}, "largest_move_of_an_atom_on_relaxing_angstrom": 0.06, "largest_strain_of_the_cells_shape_percent": 0.5, "passes_the_test_of_stability": true, "test_of_stability": "On relaxing, no atom moves by over 0.6 Å and the cell's shape strains by at most 12%. The crystal also lies at most 5 kJ for each mole of atoms above its rivals, or, if the compound without additives already lies above its own rivals, at most 5 kJ more than that.", "volume_cubic_angstrom_per_atom": 14.663, "density_g_per_cm3": 10.864, "structure_before_relaxing": {"cell_angstrom": [[5.485, 0.0, 0.0], [0.0, 4.083, 0.0], [0.0, 0.0, 18.369]], "symbols": ["Pd", "Pd", "Pd", "Pd", "Pd", "Pd", "Pd", "Pd", "Pd", "Pd", "Pd", "Pd", "Pd", "Pd", "Pd", "Pd", "Pd", "Pd", "Pd", "Pd", "Ga", "Ga", "Ga", "Ga", "Ga", "Ga", "Ga", "Ga"], "fractional_positions": [[0.036, 0.25, 0.089], [0.964, 0.75, 0.911], [0.464, 0.75, 0.589], [0.536, 0.25, 0.411], [0.037, 0.25, 0.383], [0.963, 0.75, 0.617], [0.463, 0.75, 0.883], [0.537, 0.25, 0.117], [0.132, 0.25, 0.235], [0.868, 0.75, 0.765], [0.368, 0.75, 0.735], [0.632, 0.25, 0.265], [0.167, 0.25, 0.821], [0.833, 0.75, 0.179], [0.333, 0.75, 0.321], [0.667, 0.25, 0.679], [0.17, 0.25, 0.531], [0.83, 0.75, 0.469], [0.33, 0.75, 0.031], [0.67, 0.25, 0.969], [0.169, 0.25, 0.677], [0.831, 0.75, 0.323], [0.331, 0.75, 0.177], [0.669, 0.25, 0.823], [0.206, 0.25, 0.957], [0.794, 0.75, 0.043], [0.294, 0.75, 0.457], [0.706, 0.25, 0.543]]}, "structure_after_relaxing": {"cell_angstrom": [[5.4611, -0.0, 0.0], [0.0, 4.076, 0.0], [0.0, 0.0, 18.4451]], "symbols": ["Pd", "Pd", "Pd", "Pd", "Pd", "Pd", "Pd", "Pd", "Pd", "Pd", "Pd", "Pd", "Pd", "Pd", "Pd", "Pd", "Pd", "Pd", "Pd", "Pd", "Ga", "Ga", "Ga", "Ga", "Ga", "Ga", "Ga", "Ga"], "fractional_positions": [[0.03336, 0.25, 0.08733], [0.96664, 0.75, 0.91267], [0.46664, 0.75, 0.58733], [0.53336, 0.25, 0.41267], [0.03565, 0.25, 0.38149], [0.96435, 0.75, 0.61851], [0.46435, 0.75, 0.88149], [0.53565, 0.25, 0.11851], [0.14163, 0.25, 0.23318], [0.85837, 0.75, 0.76682], [0.35837, 0.75, 0.73318], [0.64163, 0.25, 0.26682], [0.16308, 0.25, 0.82005], [0.83692, 0.75, 0.17995], [0.33692, 0.75, 0.32005], [0.66308, 0.25, 0.67995], [0.1684, 0.25, 0.53064], [0.8316, 0.75, 0.46936], [0.3316, 0.75, 0.03064], [0.6684, 0.25, 0.96936], [0.16621, 0.25, 0.67616], [0.83379, 0.75, 0.32384], [0.33379, 0.75, 0.17616], [0.66621, 0.25, 0.82384], [0.20337, 0.25, 0.95607], [0.79663, 0.75, 0.04393], [0.29663, 0.75, 0.45607], [0.70337, 0.25, 0.54393]]}, "hill_moduli_GPa": {"young": 154.5, "bulk": 168.2, "shear": 57.4}, "elastic_constants_in_the_relaxed_structures_axes_GPa": [[231.5, 135.5, 114.2, 0.0, -0.0, -0.0], [135.5, 247.5, 142.7, 0.0, -0.0, -0.0], [114.2, 142.7, 254.8, 0.0, -0.0, -0.0], [0.0, 0.0, 0.0, 63.6, -0.0, 0.0], [-0.0, -0.0, -0.0, -0.0, 44.9, -0.0], [-0.0, -0.0, -0.0, 0.0, -0.0, 68.7]], "elasticity": "Voigt order xx, yy, zz, yz, xz, xy, with engineering shears, from stresses under strains of about 1% with the atoms relaxed. The moduli are Hill's means for random grains.", "run_times": ["r²SCAN relaxation of the cell, 2 runs (28 atoms): 214 to 537 s each on 16 vCPUs (AMD EPYC, Intel Xeon).", "r²SCAN relaxation in a strained cell, 9 runs (28 atoms): 205 to 609 s each on 16 vCPUs (AMD EPYC, Intel Xeon).", "r²SCAN bands in the DFT code (28 atoms): 52 s on 16 vCPUs (AMD EPYC)."]}